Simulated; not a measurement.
{"formula": "ScHfNi2Sn2", "space_group": "P3m1", "property": "optical response and colour of a metal", "method": {"name": "r²SCAN", "program": "dft", "known_error": "In our tests on 21 metals, its reflectance near 633 nm missed the measured one by 4 percentage points in the median, but by 19 to 28 in copper, TiN and AuAl₂, and in an earlier test by 38 in VN."}, "notes": ["The spectrum is that of independent particles, without local fields or spin–orbit coupling. The free electrons' damping isn't calculated, but taken as 0.1 eV. The transitions between bands are smeared by 0.1 eV, and their lifetimes, which would smooth peaks and dips, are left out.", "A reflectance is a flat surface's at normal incidence, and the colour is that of its mirror reflection in daylight. They and ε are means over polarisations. The film is free-standing and has that mean ε, and the sunlight is AM1.5G. The sphere is far smaller than the wavelength, and a value for a range is a mean over photon energy. The dip is the lowest clear local minimum from 390 to 750 nm, and its place is only rough.", "The lowest plasmon is taken as the first energy at which ε₁ rises through zero with an ε₂ under 2, or under 5 if that zero is sharp. The strongest peak of energy loss can lie far higher. Over 8 eV ε₁ often grazes zero, so the plasmon can be many eV wide, and another zero could have counted. Its energy hasn't been tested against measurement."], "structure": {"cell": {"a": 4.287, "c": 6.85}, "sites": [["Sc", "1a", 0, 0, 0], ["Hf", "1a", 0, 0, 0.4997], ["Ni", "1b", "1/3", "2/3", 0.1632], ["Ni", "1c", "2/3", "1/3", 0.6481], ["Sn", "1b", "1/3", "2/3", 0.7658], ["Sn", "1c", "2/3", "1/3", 0.2617]], "relaxed_in": "r²SCAN", "starting_structure": "a calculated one from the Open Quantum Materials Database"}, "values": {"unscreened_plasma_energy_of_free_electrons_eV": 2.56, "least_unscreened_plasma_energy_over_polarisations_eV": 2.31, "polarisation_of_plasmon_and_onset": "across c", "lowest_plasmon_eV": 15.83, "interband_onset_eV": null, "reflectance_percent": {"450 nm": 44, "550 nm": 47, "633 nm": 52, "650 nm": 52}, "permittivity_at_633_nm": {"ε1": 9.7, "ε2": 23}, "dip_in_reflectance": {"wavelength_nm": 390, "reflectance_percent": 42}, "interband_ε2": {"0.5 eV": 37, "0.75 eV": 12, "1 eV": 14, "1.25 eV": 9.1, "1.5 eV": 11, "2 eV": 23, "3 eV": 14, "5 eV": 11}, "colour_CIELAB": {"L*": 75, "a*": 3, "b*": 4, "C*": 5}, "sunlight_absorbed_by_an_opaque_piece_percent": 53, "daylight_through_a_10_nm_film_percent": 24, "width_of_hyperbolic_range_eV": 0.0, "absorption_of_a_small_sphere_in_water_um2_per_um3": {"400 to 700 nm": 12, "700 to 1350 nm": 4.3}, "mean_interband_ε2_from_800_to_2500_nm": 14}, "ground_state": {"method": "r²SCAN", "program": "dft", "energy_above_hull_meV_per_atom": 72, "magnetic_order": "none"}, "notes_on_the_results": {"notes": ["The free electrons' plasma energy is 2.56 eV (2.7 across c and 2.3 along c). The plasmon is given for light polarised across c, where the crystal conducts best. That polarisation's ε₁ first rises through zero at 0.80 eV, but with an ε₂ of 17 that is too damped to count as a plasmon. The lowest zero that is sharp, or has little loss, is the plasmon at 15.83 eV.", "Up to 8 eV, the mean ε₂ of the transitions between bands has a local peak of 24 at 1.9 eV. For light polarised across c, the ε₂ of the transitions between bands is already over 1 at 0.3 eV, the lowest energy that is looked at, so no onset is given. A clear window, in which it stays under 1 just above the plasmon, is looked for only where the plasmon lies under 5 eV.", "At 633 nm, depending on the polarisation, it reflects 50% across c and 55% along c, a contrast of 5 points.", "The absorption of a small sphere of it in water has no strong, clear peak between 0.5 and 5 eV, but rises to 47 μm² per μm³ by 5 eV. The sphere's plasmon needs ε₁ near −3.5 and a small ε₂.", "From 4.34 eV to 4.63 eV, ε₁ is negative for one polarisation and positive for another, and that is the widest of several such stretches. But to count as hyperbolic it has to be larger in size than ε₂ in both, and no such range is 0.05 eV wide. Within that stretch it comes nearest at 4.61 eV, where ε is 0.42 + 14i across c and −0.31 + 11i along c."]}, "run_times": {"this_property": ["r²SCAN single point with independent-particle optics (6 atoms, 700 k-points, 104 bands, k·p interpolation between the k-points): 75 s on 4 vCPUs (AMD EPYC)."]}}